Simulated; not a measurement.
{"formula": "Y4PdTe", "space_group": "Pnma", "property": "Bader charges", "method": {"name": "r²SCAN, with Bader's analysis of the density", "program": "our DFT code", "known_error": "In our tests on over 100 crystals, our DFT code's and VASP's mean charges of an element differed by 0.01 e in the median, and by about 0.3 e at most, in perchlorates, where our DFT code's match a calculation with all the electrons."}, "notes": ["Sites are numbered by element in the order of the structure's list, and are given only where an element's atoms differ by 0.05 e or more.", "A Bader charge is not an oxidation state: in a salt it's usually smaller, and in an alloy it also counts how the atoms share the space.", "Our own script averages the atoms' charges, and gives any maximum of the density on a bond between two like atoms of a non-metal or metalloid to those atoms.", "Electrons between the atoms, as in an electride, count as an atom's unless the density has a maximum there.", "The values leave out spin–orbit coupling.", "The remaining notes are on the crystal's structure and ground state.", "r²SCAN can give a metal moments that are too large, or that the real one lacks, and can choose the wrong order."], "caution": "The crystal's structure or ground state is in some doubt; see the notes after the results.", "values": {"mean_charges_e": {"Y": 1.14, "Pd": -2.73, "Te": -1.82}, "charges_of_unlike_sites_e": {"Y1": 1.01, "Y2": 1.34, "Y3": 1.12, "Y4": 1.07}, "mean_basin_volumes_Å3": {"Y": 21.3, "Pd": 37.0, "Te": 40.4}}, "structure": {"cell": {"a": 8.415, "b": 3.998, "c": 19.355}, "sites": [["Y", "4c", -0.0079, 0.25, 0.0698], ["Y", "4c", 0.3682, 0.25, 0.9462], ["Y", "4c", 0.3466, 0.25, 0.1477], ["Y", "4c", 0.4749, 0.25, 0.7178], ["Pd", "4c", 0.2615, 0.25, 0.5512], ["Te", "4c", 0.2271, 0.25, 0.3117]], "relaxed_in": "r²SCAN", "starting_structure": "a calculated one from the Alexandria database"}, "ground_state": {"method": "r²SCAN", "program": "our DFT code", "energy_above_hull_meV_per_atom": 35, "magnetic_order": "ferromagnetic", "kind_of_order_is_decided_in_this_method": false}, "notes_on_the_results": {"notes": ["The remaining notes are on the crystal's structure and ground state.", "The magnetic order is undecided, since the lowest states are too close to rank with confidence."]}, "run_times": {"this_property": ["Our DFT code, r²SCAN single point with Bader charges (24 atoms, 144 k-points, spin-polarised): 3.0 min on 16 vCPUs (Intel Xeon)."]}}